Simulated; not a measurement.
{"formula": "ZrCoSn", "space_group": "P-62m", "property": "relaxed structure and formation energy", "method": {"name": "r²SCAN", "program": "dft", "known_error": "On magnetic metals in our tests, it missed measured formation enthalpies by 0.08 eV per atom and volumes by 2% on average. Its competing phases and elements may have used any of our builds. Put on one zero, their energies agreed within 0.13 meV per atom in nine of ten, but about one magnetic run in fifty ended in another state."}, "notes": ["A learned potential took the relaxation's first steps, and DFT finished it. No distortion of lower symmetry was looked for, except any that an order of spins or orbitals brings, so the crystal may be unstable against one.", "The values with spin–orbit coupling rest on a further run, with no atom moved and the spins started along c. All the others leave it out.", "The hull is built from a list of measured and predicted phases of these elements, in the same method. Most of those were relaxed by a learned potential and then loosely by DFT, which in a few left the potential's cell as it was.", "In our tests the cohesive energies of 22 transition metals missed by 0.4 eV per atom on average, and a compound carries its elements' errors in proportion.", "The states at the Fermi level are averaged over about 0.1 eV.", "A label such as Co1 counts that element's sites, in the structure's order.", "The formation energy is relative to ω-Zr (lower in r²SCAN than its usual form), ferromagnetic fcc Co (lower in r²SCAN than its usual form) and grey Sn.", "r²SCAN puts the magnetic metals Cr, Fe and Co too low in energy beside many of their compounds, so one that has been made can seem unstable, most of all where that element is among its competing phases. In our tests, the formation energies of CoSb, Co₂P, Zr₂Co, HfCo₂, FeGe, FeSi and Cr₃Si lay about 0.1 to 0.2 eV per atom above measured ones, but those of Pt's alloys with Cr or Fe (CrPt₃, FePt, FePt₃ and Fe₃Pt) lay about as far below. r²SCAN puts grey tin, the reference for Sn, about 0.1 eV per atom too far below white tin, the metal (against the real difference in Mehl et al., arXiv:2010.07168). So a metal's formation energy can be about 0.1 eV too high for each Sn atom, as our fit to measured intermetallics also finds, with a wide scatter. That changes its energy above the hull only where elemental Sn is a competing phase.", "r²SCAN can give a metal moments that are too large, or that the real one lacks, and can choose the wrong order."], "values": {"formation_energy_eV_per_atom": -0.442, "energy_above_hull_meV_per_atom": 20, "cohesive_energy_eV_per_atom": 5.0, "band_gap_eV": 0.0, "states_at_fermi_level_per_eV_per_atom": 0.22, "unenhanced_sommerfeld_coefficient_mJ_per_K2_per_mol_of_atoms": 0.51, "density_g_per_cm3": 8.44, "volume_Å3_per_atom": 17.64, "magnetic_order": "antiferromagnetic", "kind_of_order_is_decided_in_this_method": true, "net_moment_μB_per_formula_unit": 0.0, "formation_energy_with_spin_orbit_eV_per_atom": -0.443, "band_gap_with_spin_orbit_eV": 0.0, "states_at_fermi_level_with_spin_orbit_per_eV_per_atom": 0.22, "dimensions_of_bonding": 3, "is_polar": false, "nearest_neighbours_Å": {"Co–Sn": 2.61, "Zr–Co": 2.82}, "neighbours": {"Zr": "5 Co (1 at 2.82 and 4 at 2.84 Å), 6 Sn (2 at 3.03 and 4 at 3.07 Å) and 2 Zr at 3.60 Å", "Co1": "6 Sn at 2.61 Å and 3 Zr at 2.82 Å", "Co2": "3 Sn at 2.66 Å and 6 Zr at 2.84 Å", "Sn": "4 Co (2 at 2.61 and 2 at 2.66 Å) and 6 Zr (2 at 3.03 and 4 at 3.07 Å)"}, "shortest_distances_of_other_pairs_Å": {"Sn–Sn": 3.26, "Co–Co": 3.6}, "lowest_mixture_of_other_formulas": [{"formula": "Co2ZrSn", "space_group": "Fm-3m", "share_of_atoms": 0.667, "formation_energy_eV_per_atom": -0.396, "structure_is_from": "the Materials Project"}, {"formula": "Zr5Sn4", "space_group": "P6_3/mcm", "share_of_atoms": 0.25, "formation_energy_eV_per_atom": -0.65, "structure_is_from": "the Materials Project"}, {"formula": "ZrSn2", "space_group": "Fddd", "share_of_atoms": 0.083, "formation_energy_eV_per_atom": -0.434, "structure_is_from": "the Materials Project"}], "energy_above_that_mixture_meV_per_atom": 20}, "measured": ["Measured at an unlisted temperature: a = 7.133 Å and c = 3.571 Å (Ukrains'kii Fizichnii Zhurnal (Ukrainian Edition) 31, 1258, 1986; COD 1525309). The relaxed volume is 0.9% larger. In the measured cell, the relaxed fractional coordinates put every atom within 0.04 Å of its measured place.", "Measured: volume 17.48 Å³/atom (diffraction)."], "structure": {"cell": {"a": 7.137, "c": 3.598}, "sites": [["Zr", "3f", 0.3945, 0, 0], ["Co", "1a", 0, 0, 0], ["Co", "2d", "1/3", "2/3", 0.5], ["Sn", "3g", 0.736, 0, 0.5]], "relaxed_in": "r²SCAN", "before_relaxation": {"source": "a guess, made by putting other elements into another crystal's structure, and relaxing or resizing it with learned potentials", "space_group": "P-62c", "cell": {"a": 7.123, "c": 7.176}, "sites": [["Zr", "6h", 0.0044, 0.3978, 0.25], ["Co", "2b", 0, 0, 0.25], ["Co", "4f", "1/3", "2/3", 0.5174], ["Sn", "6g", 0.7343, 0, 0]]}}, "notes_on_the_results": {"notes": ["The crystal's relaxation began in space group P-62c with 18 atoms in the primitive cell, and ended within 0.03 Å of the higher symmetry of space group P-62m.", "Another structure of this formula, one built by analogy with a form of HfCoSn, in space group P-62c, lies 2 meV per atom above the crystal, which counts as a tie, and has nearly the same volume.", "The relaxed crystal is itself among the listed phases, one from the Materials Project, and the Materials Project or the COD lists a sample in its space group.", "Its electrons could fill whole bands, but these overlap the next by at least 1.26 eV."]}, "run_times": {"relaxation_and_ground_state": ["The learned potential PET-OMat, first guess at the structure, which DFT may not use (18 atoms): 11 s on 4 vCPUs (AMD EPYC).", "r²SCAN single point, 2 runs (18 atoms): 40 s (6×6×6 k-mesh, light settings) and 81 s (4×4×4 k-mesh, spin-polarised) on 4 vCPUs (Intel Xeon).", "r²SCAN single point, 14 runs (spin-polarised): from 16 s (9 atoms, 686 k-points) to 2.7 min (36 atoms, 108 k-points, light settings) on 16 vCPUs, summing to 19 min.", "r²SCAN relaxation, 4 runs (18 atoms, spin-polarised): from 38 s (162 k-points, 6 steps) to 1.8 min (7×7×7 k-mesh, 4 steps) on 16 vCPUs, summing to 5.4 min.", "r²SCAN single point with band energies (9 atoms, 686 k-points, bands at 166 k-points, spin-polarised): 46 s on 16 vCPUs (Intel Xeon).", "r²SCAN single point with density of states (9 atoms, 128 k-points, 1,024-point k-mesh for the density of states, spin-polarised): 29 s on 16 vCPUs (Intel Xeon).", "r²SCAN+SOC single point with density of states (9 atoms, 128 k-points, 1,024-point k-mesh for the density of states): 47 s on 16 vCPUs (Intel Xeon).", "Together these used 7.3 vCPU-hours."]}}